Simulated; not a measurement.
{"formula": "FeReBr7", "space_group": "Pc", "property": "relaxed structure and formation energy", "method": {"name": "r²SCAN+U+rVV10 (U = 2.5 eV on Fe)", "program": "dft", "known_error": "On oxides and halides with a U in our tests, it missed measured formation enthalpies by 0.03 eV per atom and volumes by 2% on average. Its competing phases and elements may have used any of our builds. Put on one zero, their energies agreed within 0.13 meV per atom in nine of ten, but about one magnetic run in fifty ended in another state."}, "notes": ["DFT took every step of the relaxation. No distortion of lower symmetry was looked for, except any that an order of spins or orbitals brings, so the crystal may be unstable against one.", "The values with spin–orbit coupling rest on a further run, with no atom moved and the spins started along c. All the others leave it out.", "The hull is built from a list of measured and predicted phases of these elements, in the same method. Most of those were relaxed by a learned potential and then loosely by DFT, which in a few left the potential's cell as it was.", "The energies of the metals with a U, and of O₂, F₂ and Cl₂, each have a shift that is fitted to measured formation enthalpies.", "A label such as Br1 counts that element's sites, in the structure's order.", "Through its 5 Br, Fe shares edges with 2 Re. Through its 6 Br, Re shares edges with 2 Fe.", "The formation energy is relative to Fe's fitted energy, hcp Re and solid Br₂.", "Our list of phases has no other structure of this formula, so none was compared.", "The magnetic orders were compared without spin–orbit coupling, which is strong on Re, and can change which is lowest.", "r²SCAN+U+rVV10 can choose the wrong magnetic order, or give one to a crystal that really has none."], "caution": "Some of these results are doubtful; see the notes after them.", "values": {"formation_energy_eV_per_atom": -0.459, "energy_above_hull_meV_per_atom": 58, "band_gap_eV": 0.78, "gap_is_direct": true, "least_direct_gap_eV": 0.78, "density_g_per_cm3": 4.95, "volume_Å3_per_atom": 29.87, "magnetic_order": "ferrimagnetic", "kind_of_order_is_decided_in_this_method": true, "net_moment_μB_per_formula_unit": 2.0, "formation_energy_with_spin_orbit_eV_per_atom": -0.45, "band_gap_with_spin_orbit_eV": 0.73, "dimensions_of_bonding": 1, "is_polar": true, "nearest_neighbours_Å": {"Fe–Br": 2.32, "Re–Br": 2.42}, "neighbours": {"Fe": "5 Br at 2.32 to 2.59 Å [FeBr₅ square pyramid]", "Re": "6 Br at 2.42 to 2.60 Å [ReBr₆ octahedron, angles 83 to 94°]", "Br1, Br2, Br3 and Br7": "1 Fe at 2.47 to 2.59 Å and 1 Re at 2.52 to 2.60 Å (Fe–Br–Re 89 to 95°)", "Br4 and Br5": "1 Re at 2.42 to 2.43 Å", "Br6": "1 Fe at 2.32 Å"}, "shortest_distances_of_other_pairs_Å": {"Fe–Re": 3.59}, "lowest_mixture_of_other_formulas": [{"formula": "ReBr5", "space_group": "P-1", "share_of_atoms": 0.667, "formation_energy_eV_per_atom": -0.356, "structure_is_from": "OQMD"}, {"formula": "FeBr2", "space_group": "P-3m1", "share_of_atoms": 0.333, "formation_energy_eV_per_atom": -0.838, "structure_is_from": "the Materials Project"}], "energy_above_that_mixture_meV_per_atom": 58}, "structure": {"cell": {"a": 6.724, "b": 6.431, "c": 12.788, "beta": 103.52}, "sites": [["Fe", "2a", 0, 0.028, 0], ["Re", "2a", 0.2456, 0.5125, 0.0921], ["Br", "2a", 0.0177, 0.331, 0.4204], ["Br", "2a", 0.1281, 0.1725, 0.6786], ["Br", "2a", 0.3157, 0.2038, -0.0188], ["Br", "2a", 0.4424, 0.3739, 0.2607], ["Br", "2a", 0.5386, 0.3012, 0.5572], ["Br", "2a", 0.7408, 0.1218, 0.853], ["Br", "2a", 0.9273, 0.3138, 0.1218]], "relaxed_in": "r²SCAN+U+rVV10 (U = 2.5 eV on Fe)", "before_relaxation": {"source": "a calculated one from the Open Quantum Materials Database", "space_group": "Pc", "cell": {"a": 7.11, "b": 6.319, "c": 15.195, "beta": 99.53}, "sites": [["Fe", "2a", 0, 0.0054, 0], ["Re", "2a", 0.2437, 0.4127, 0.1341], ["Br", "2a", 0.0098, 0.3747, 0.5044], ["Br", "2a", 0.1387, 0.3653, 0.7464], ["Br", "2a", 0.3101, 0.1695, 0.001], ["Br", "2a", 0.4343, 0.1809, 0.2403], ["Br", "2a", 0.5091, 0.3664, 0.6097], ["Br", "2a", 0.7831, 0.1203, 0.8808], ["Br", "2a", 0.942, 0.1711, 0.1376]]}}, "notes_on_the_results": {"notes": ["The crystal's relaxation moved far from the starting structure.", "The strongest bonds, judged by their lengths, form chains, and the shortest contact between those is Br–Br at 3.55 Å.", "Started from a learned potential's guess instead, DFT relaxes the crystal into another form, which isn't clearly lower.", "Occupations of the d shells' natural orbitals, out of 1 for each spin, with U = 2.5 eV on Fe: Fe, majority 1.00 × 4, 0.99 and minority 0.39, 0.28, 0.18, 0.12, 0.08.", "The band gap is direct, at the zone-boundary point k = (0.5, 0.5, 0). Both edges of the gap belong to the minority spin. Here k is in the reciprocal axes of the conventional cell.", "The crystal has moments on Re, which has no U, and in our tests on such compounds the gap in r²SCAN+U+rVV10 was typically a third of HSE06's."]}, "run_times": {"relaxation_and_ground_state": ["The learned potential PET-OMat, first guess at the structure, which DFT may not use (18 atoms): 10 s on 4 vCPUs (AMD EPYC).", "r²SCAN+U+rVV10 single point, 53 runs: from 12 s (18 atoms, 32 k-points, light settings) to 57 s (36 atoms, 24 k-points, spin-polarised, light settings) on 16 vCPUs, summing to 26 min.", "r²SCAN+U+rVV10 search for the lowest filling of the orbitals (18 atoms, 4 k-points, spin-polarised, light settings): 3.0 min on 4 vCPUs (Intel Xeon).", "r²SCAN+U+rVV10 relaxation, 15 runs (spin-polarised): from 24 s (18 atoms, 24 k-points, 2 steps) to 3.8 min (36 atoms, 16 k-points, 9 steps) on 16 vCPUs (Intel Xeon), summing to 18 min.", "r²SCAN+U+rVV10 single point with band energies, 4 runs (18 atoms, spin-polarised): from 15 s (24 k-points, bands at 16 k-points) to 1.9 min (72 k-points, bands at 110 k-points) on 16 vCPUs (Intel Xeon), summing to 3.6 min.", "r²SCAN+U+rVV10+SOC single point with band energies (18 atoms, 24 k-points, bands at 16 k-points): 67 s on 16 vCPUs (Intel Xeon).", "Together these used 13 vCPU-hours."]}}